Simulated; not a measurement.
{"property": "binding of a point defect to a dislocation", "host": "AlAs", "host_structure": "zinc-blende", "dislocation": "perfect 60° dislocation", "burgers_vector": "1/2⟨110⟩, 4.02 Å long", "line": "⟨110⟩", "glide_plane": "{111}", "core": "As core", "form": "glide set, with a 5/7 ring and a single period (rings as seen along the line)", "defect": "interstitial O", "series": ["Interstitials at the perfect 60° dislocation (As core) in AlAs, by defect", "Interstitial O at the dislocations of AlAs, by dislocation"], "definition": "The defect's energy in the perfect crystal less that at its best place found at the core, each over the same cell without it, so that a positive value means attraction. The defect is defined by the atoms added and removed, and may take any shape. The main value has the Fermi level at the middle of each method's own gap, and on each side the charge that HSE06 makes stable there, among those found. The cores' own bands keep their filling.", "cell": "A periodic cell of 576 atoms, 16.1 Å long along the line, has two straight dislocations of opposite sign. Each lies 20 Å from the nearest other, and the cell was strained to cancel its mean stress, except along the line. They were begun undissociated, and the cell is too small for widely split partials. The two cores are chemically unlike, and can carry opposite charges, which shifts each one's electrostatic potential. One dislocation takes the defect.", "method": "Plane-wave PAW DFT in our DFT code, at 0 K, with no vibrations or spin–orbit coupling. Every run has a cutoff of 330 eV (the middle of its fade, and below the program's default for many elements), with our DFT code's larger frozen core for As, and Gaussian smearing of 0.01 eV. r²SCAN relaxed the structures, at its own lattice. The values in HSE06 and a dielectric-dependent r²SCAN hybrid (12.1% exact exchange, which is 1/ε∞ in r²SCAN) are single points on those. Each supercell's energy follows our DFT code's search for lower electronic states, magnetic ones included. The reference is a perfect supercell of 576 atoms with the same length along the line. Forces are under 0.02 eV/Å, at the k-point (¼, ¼, ¼). Charged cells have Kumagai and Oba's correction, with r²SCAN's static permittivity (a mean of 10.3), and the two cells are aligned by the potential at the atoms farthest from the cores. A charge counts only where our own test finds its carriers bound to the defect, and not spread through the cell or along a core. A carrier that only a hybrid's own relaxation would trap is missed.", "search": "At the core the learned potential PET-MAD made 96 relaxations, from unlike hollows and other places and from random leaps. At each charge of the main search another learned potential relaxed 76 starts. In 216 more in all, the interstitial had changed places with a near atom. DFT relaxed 36 structures: the lowest of those, and at other charges its own lowest and some with a bond opened, and some in or beside the form in which the clean core traps a pair of carriers. The perfect crystal was searched likewise, with 12 in DFT.", "known_errors": "This kind of calculation missed its small check against measurements. In Si, r²SCAN binds neutral O 44% and neutral B 90% more strongly than measured, and neutral Au 53% more weakly, though measurements average over sites. A weaker check of sites, mostly against images of nitride alloys, passed with 9 of 10: in eight cases in GaN, AlN and diamond (four from one experiment) r²SCAN puts the solute on the observed side of the core, as its size alone would, and in GaN it picks the dislocation that gathers more Al, but not the one that gathers more Mg. Binding energies in other hosts, and the charge levels, are unchecked. In 15 repeats, a cell with 1.8 times the atoms changed r²SCAN's binding by 0.025 eV (3%) on average, and by up to 0.08 eV (20%) for a charged dopant in GaAs. In 5, a longer line changed it by 0.016 eV (1%) on average. In 29 random cases, two searches from different seeds, one twice as wide and neither with exchanges of atoms, gave main values within 0.05 eV in 25. For a vacancy and an interstitial in SiC they differed by 0.6 and 0.7 eV (19 and 66%). In 6 cases the energy at some charge differed by over 0.1 eV, so the other charges and the levels are less sure. On 67 bindings in 14 semiconductors, r²SCAN in VASP differed by 0.024 eV (2%) on average, and at most by 0.18 eV (43%), for Cu in InP. That leaves out five in which VASP ended in another spin state, and those in which it gave no value. In 58 tests of r²SCAN, PBEsol and RPBE on small cells, these settings gave forces within 0.5% of those at 600 eV with the default cores.", "charge": {"at_the_core": 0, "in_the_perfect_crystal": 0}, "binding_energy_eV": {"r²SCAN": 2.37, "HSE06": 2.26, "dielectric-dependent r²SCAN hybrid": 2.35}, "agreement": "All find attraction. They span 0.11 eV, or 5% of their mean size.", "by_charge": {"+2": {"r²SCAN at the core": "2 Al + 1 As at 1.84–1.98 Å, 0.0 μB, but not stable while the clean core is neutral, so the core itself may hold these carriers", "r²SCAN in the perfect crystal": "leaves holes in a band"}, "+1": {"r²SCAN at the core": "2 Al at 1.72–1.73 Å, 1.0 μB, but not stable while the clean core is neutral, so the core itself may hold these carriers", "r²SCAN in the perfect crystal": "not calculated"}, "0": {"r²SCAN at the core": "3 Al at 1.79–1.89 Å, 0.0 μB", "r²SCAN in the perfect crystal": "1 Al + 1 As at 1.69–1.76 Å, 0.0 μB", "binding_eV": {"r²SCAN": 2.37, "HSE06": 2.26}}, "−1": {"r²SCAN at the core": "3 Al at 1.79–1.94 Å, 1.0 μB, but not stable while the clean core is neutral, so the core itself may hold these carriers", "r²SCAN in the perfect crystal": "3 Al at 1.81–1.85 Å, 1.0 μB"}, "−2": {"r²SCAN at the core": "3 Al at 1.79–1.85 Å, 0.0 μB, but not stable while the clean core is neutral, so the core itself may hold these carriers", "r²SCAN in the perfect crystal": "4 Al at 1.97–1.98 Å, 0.0 μB"}}, "charge_levels": {"about": "Transitions between the charges that count, in eV above the perfect crystal's valence edge, so with no shallow, hydrogen-like ones. HSE06 has only the charges that r²SCAN makes stable, or nearly so, in or near its gap, at the core or in the crystal. The core's are given only within the window in which the clean core stays neutral, as judged by the clean array's bands and by opening or forming a bond to trap two carriers, with like trials of one. Here it's narrowed by a deeper trap, which separate runs found by relaxing a guest's charged form without the guest.", "r²SCAN": {"crystal's_gap": 1.81, "in_the_perfect_crystal": {"0/−2": 0.77}, "window": [0.59, 1.35], "at_the_core": "none found", "binding_eV_with_the_Fermi_level_at_the_window's_ends": [2.37, 1.21]}, "HSE06": {"crystal's_gap": 2.09, "in_the_perfect_crystal": {"0/−2": 1.05}, "window": [0.83, 1.65], "at_the_core": "none found", "binding_eV_with_the_Fermi_level_at_the_window's_ends": [2.26, 1.06]}}, "by_place": {"about": "r²SCAN's binding at each unlike place that it relaxed, with the charge 0 there and in the perfect crystal.", "columns": ["x from the core's middle (Å)", "y", "the clean site's volume (% over the crystal's)", "nearest atoms", "binding (eV)"], "rows": [[1.1, 0.9, 3.8, "3 Al at 1.79–1.89 Å", 2.37], [1.5, -0.8, -1.5, "2 Al at 1.70–1.73 Å", 2.1], [-2.4, 1.6, 1.7, "3 Al at 1.79–1.93 Å", 1.9], [-2.2, -0.5, -1.4, "3 Al at 1.83–1.89 Å", 1.87], [0.8, 1.6, 5.4, "3 Al at 1.79–1.98 Å", 1.79], [1.0, 1.7, 5.4, "3 Al at 1.80–1.89 Å", 1.43], [0.9, 1.8, 6.9, "3 Al at 1.79–1.89 Å", 1.29], [0.8, 1.7, 6.5, "3 Al at 1.80–1.93 Å", 1.05], [0.7, 1.8, 6.9, "3 Al at 1.79–1.93 Å", 0.67], [5.0, -0.7, -1.0, "2 Al + 1 As at 1.79–2.01 Å", 0.56], [1.5, -0.6, -1.5, "2 Al + 1 As at 1.81–2.00 Å", 0.11]]}, "structures_in_r²SCAN": {"about": "Of the main states. Atoms are given in Å from the guest, with z along the line, and at the core y normal to {111}. The crystal's nearest neighbours are 2.46 Å apart. An interstitial's clean site is the six nearest atoms of the clean cell. A Löwdin charge depends on its basis, and suits only a comparison of the two places.", "clean_core": {"period_ang": 4.02, "in_8.03_ang_of_line": {"rings_of_3_4_5_or_7_atoms": {"5": 2, "7": 6}, "atoms_without_their_four_usual_neighbours": {"As bonded to 2 Al and 1 As": 2, "As bonded to 3 Al and 1 As": 2}}, "shortest_and_longest_bonds_ang": {"Al–As": [2.38, 2.6], "As–As": [2.46, 2.46]}, "least_and_greatest_bond_angle_deg": [81, 135]}, "at_the_core": {"ang_from_the_core's_middle": 1.5, "side": "away from the extra half-plane (stretched)", "clean_site's_Voronoi_volume_percent_over_the_crystal's": 3.8, "electron's_potential_energy_at_the_clean_site_over_the_far_atoms'_eV": 0.07, "nearest_atoms": "3 Al at 1.79–1.89 Å", "host_atoms_that_moved_over_0.3_bonds": 3, "Lowdin_charge_e": -0.84, "moment_added_to_the_cell_muB": 0.0, "atoms": ["O 0.00 0.00 0.00", "Al -1.79 0.12 -0.02", "Al 1.00 -0.03 1.55", "Al 1.26 -0.05 -1.42", "As -0.43 -1.42 -2.59", "As 2.89 -0.98 0.37", "As 1.14 2.40 -1.88", "As -2.40 -1.15 1.94", "Al -0.09 3.32 0.07", "As 1.11 2.41 2.07", "As -0.28 -1.07 3.28", "As -2.47 2.47 -0.05", "As -2.77 -1.11 -1.98", "Al 0.10 -3.60 -1.13"]}, "in_the_perfect_crystal": {"nearest_atoms": "1 Al + 1 As at 1.69–1.76 Å", "host_atoms_that_moved_over_0.3_bonds": 0, "Lowdin_charge_e": -0.8, "moment_added_to_the_cell_muB": 0.0, "relaxation_volume_from_the_cell's_pressure_ang3": 12.9, "atoms": ["O 0.00 0.00 0.00", "Al 0.43 -1.63 0.00", "As 0.49 1.69 0.00", "As -1.91 -2.33 0.00", "Al -0.70 2.15 -2.09", "Al -0.70 2.15 2.09", "As 1.68 -2.21 -2.03", "As 1.68 -2.21 2.03", "Al 2.92 2.04 0.00", "As -2.95 1.14 -1.99", "As -2.95 1.14 1.99", "Al -2.95 -1.34 -1.98", "Al -2.95 -1.34 1.99", "As 0.50 1.15 -4.00", "As 0.50 1.15 4.00", "Al 0.49 -1.32 -3.99", "Al 0.49 -1.32 3.99"]}}, "run_times": ["r²SCAN relaxation of the host alone in the dipole's cell, with a search for lower electronic states, in our DFT code (576 atoms): 31 s on one H100.", "a search of a defect's sites and shapes, with the learned potential PET-MAD, 2 runs (576 atoms): 395 to 603 s each on 16 vCPUs (AMD EPYC, AMD EPYC 9755).", "r²SCAN relaxation of the defect in the dipole's cell, with a search for lower electronic states, in our DFT code, 36 runs (577 atoms): 32 to 176 s each on one H100.", "relaxations with a learned potential, and not DFT, 15 runs (577 atoms): 6 to 22 s each on one shared H100.", "r²SCAN relaxation of the host after the guest has left, in the dipole's cell, with a search for lower electronic states, in our DFT code, 11 runs (576 atoms): 30 to 47 s each on one H100.", "HSE06 single point of the defect in the dipole's cell, with a search for lower electronic states, in our DFT code, 4 runs (577 atoms): 54 to 56 s each on one H100.", "HSE06 single point of the host alone in the dipole's cell, with a search for lower electronic states, in our DFT code (576 atoms): 49 s on one H100.", "r²SCAN relaxation of carriers that the clean core traps, in the dipole's cell, with a search for lower electronic states, in our DFT code, 8 runs (576 atoms): 31 to 216 s each on one H100.", "HSE06 single point of carriers that the clean core traps, in the dipole's cell, with a search for lower electronic states, in our DFT code, 2 runs (576 atoms): 49 to 68 s each on one H100.", "dielectric-dependent r²SCAN hybrid single point of the defect in the dipole's cell, with a search for lower electronic states, in our DFT code (577 atoms): 77 s on one H100.", "dielectric-dependent r²SCAN hybrid single point of the host alone in the dipole's cell, with a search for lower electronic states, in our DFT code (576 atoms): 70 s on one H100.", "r²SCAN relaxation of the host alone in the perfect supercell, with a search for lower electronic states, in our DFT code (576 atoms): 24 s on one H100.", "r²SCAN relaxation of the defect in the perfect supercell, with a search for lower electronic states, in our DFT code, 12 runs (577 atoms): 30 to 363 s each on one H100.", "HSE06 single point of the defect in the perfect supercell, with a search for lower electronic states, in our DFT code, 2 runs (577 atoms): 54 to 63 s each on one H100.", "HSE06 single point of the host alone in the perfect supercell, with a search for lower electronic states, in our DFT code (576 atoms): 50 s on one H100.", "dielectric-dependent r²SCAN hybrid single point of the defect in the perfect supercell, with a search for lower electronic states, in our DFT code (577 atoms): 78 s on one H100.", "dielectric-dependent r²SCAN hybrid single point of the host alone in the perfect supercell, with a search for lower electronic states, in our DFT code (576 atoms): 72 s on one H100."]}